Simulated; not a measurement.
{"series": "MoHCp(CO)3* + O* → MoHCp(CO)2* + CO2* (Cp is cyclopentadienyl, C5H5) on Mo(110)", "what_changes": "the layer that covers the face", "about": "These values are gathered from the members' own records, and the series may have further members that aren't given here. A pair of members is compared in the methods that have both. The methods disagree on it if two put it in opposite orders, each by more than any stated margin, and it's otherwise too close to tell if one is within that margin. Signs are counted likewise. A percentage is null where the mean size is within the margin. Agreement between methods doesn't show that they're right.", "quantities": [{"quantity": "the top above the reactants, in eV", "methods_and_checks": ["Plane-wave PAW DFT. rev-vdW-DF2 made the structures and vibrations, from starts that learned potentials proposed, and r²SCAN+rVV10, optB88-vdW and RPBE are single points on those structures. optB88-vdW is close kin to rev-vdW-DF2, so their agreement shows little. RPBE has no dispersion, so it binds large fragments too weakly, to the slab and to each other. A star marks what is adsorbed. Energies are electronic, with no zero-point energy unless they say so. PET-MAD ran with D3 dispersion. A covered cell keeps its whole layer, and no barrier to getting through that is counted. Against 15 barriers of small molecules on Ru, Rh, Ir and NiAl, derived from measurements (three are those of functionals that match molecular beams, one of them RPBE), the mean absolute error was 0.41 eV (46% of the mean size) in rev-vdW-DF2, 0.50 (55%) in r²SCAN+rVV10, 0.35 (39%) in optB88-vdW and 0.16 (18%) in RPBE. On average rev-vdW-DF2 put the 7 from the gas 0.56 eV (77%) too low, the 5 splittings on the surface 0.29 eV (31%) too low and the 3 recombinations 0.28 eV (22%) too high. In rev-vdW-DF2, 29 differences between them of over 0.2 eV (0.87 on average) were 58% off, and 86% had the right sign. So rev-vdW-DF2 missed our pass mark (0.2 eV and 25%, with differences under 50% off and 85% right in sign). RPBE met it. Trends between faces are barely tested. No measured case had a halogen, a precursor or a large ligand, or was on Mo or a silicide. That check is of clean faces. Among spectators only two values were checked, water's binding among O on Ru and CO's barrier to burning among O on Rh (with 0.44 of a layer, against the measured 0.5), and the mean absolute error was 0.18 eV (20% of the mean size) in rev-vdW-DF2, 0.33 (37%) in r²SCAN+rVV10, 0.18 (21%) in optB88-vdW and 0.27 (30%) in RPBE. These are too few for a pass."], "members": [{"member": "none", "note": "On the lowest proposed path DFT couldn't converge this step's saddle, so the barrier is only an estimate, which may be too high or too low.", "rev-vdW-DF2": 1.7, "r²SCAN+rVV10": 1.77, "optB88-vdW": 1.72, "RPBE": 1.74}, {"member": "O*, 20 in the cell, or 11.4 a nm²", "note": "Its own record lists doubts. ", "rev-vdW-DF2": 2.76, "r²SCAN+rVV10": 2.92, "optB88-vdW": 2.61, "RPBE": 2.75}], "agreement": {"margin": 0.05, "all methods but RPBE": {"on_each_member's_sign": {"agree": 2, "disagree": 0}, "on_each_pair's_order": {"agree": 1, "disagree": 0}}, "all methods": {"on_each_member's_sign": {"agree": 2, "disagree": 0}, "on_each_pair's_order": {"agree": 1, "disagree": 0}}, "r²SCAN+rVV10 against rev-vdW-DF2": {"on_each_member's_sign": {"agree": 2, "disagree": 0}, "on_each_pair's_order": {"agree": 1, "disagree": 0}, "mean_difference": 0.115, "mean_absolute_difference_as_percent_of_the_mean_size": 5.2, "mean_absolute_difference_in_changes_between_members_as_percent_of_their_mean_size": 8.5}, "optB88-vdW against rev-vdW-DF2": {"on_each_member's_sign": {"agree": 2, "disagree": 0}, "on_each_pair's_order": {"agree": 1, "disagree": 0}, "mean_difference": -0.065, "mean_absolute_difference_as_percent_of_the_mean_size": 3.8, "mean_absolute_difference_in_changes_between_members_as_percent_of_their_mean_size": 16.0}, "RPBE against rev-vdW-DF2": {"on_each_member's_sign": {"agree": 2, "disagree": 0}, "on_each_pair's_order": {"agree": 1, "disagree": 0}, "mean_difference": 0.015, "mean_absolute_difference_as_percent_of_the_mean_size": 1.1, "mean_absolute_difference_in_changes_between_members_as_percent_of_their_mean_size": 4.7}}}]}